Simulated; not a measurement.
{"formula": "Li3Zn2SbO6", "space_group": "C2/m", "property": "point defect", "of": {"defect": "Li on Zn's site"}, "method": {"name": "HSE06 supercell at one k-point, with the atoms held where r²SCAN left them after a search in PBEsol, and corrected for its size", "program": "VASP 6.6.1, with our DFT code for the band gap and the permittivities, and pydefect 0.10.1 for the correction", "known_error": "This sort of defect wasn't checked systematically, but donors' levels deeper than 0.1 eV were 0.3 eV from measured ones on average, and anion vacancies' 0.5 eV; it binds localised holes less deeply than our study in r²SCAN, by up to 2 eV in the widest gaps."}, "notes": ["Charges from +1 to −1 were calculated, in a supercell of 96 atoms whose images lie 10.4 Å apart. There, at one mean-value k-point, away from Γ, VASP relaxed nine defect structures with PBEsol, and then, with r²SCAN, the best at each charge that the defect held. A relaxation stops, often at its first step in the second functional, once it is predicted to gain under 4 meV more in the first or 8 meV in the second, and that gain is counted. One that runs out of steps may have up to 50 meV left. The size correction (after Kumagai and Oba) uses a static permittivity of 14 to 25 by axis.", "Only the nearest neighbours are listed, so longer bonds may be left out.", "The remaining notes are on the crystal's structure and ground state.", "The gap in r²SCAN is typically 20 to 30% too narrow, by our tests."], "caution": "Some of these results are doubtful; see the notes after them.", "values": {"host_band_gap_eV": 4.55, "stable_charges": [0, -1], "further_charges_may_be_stable": true, "transition_levels": [{"charges": "0/-1", "above_valence_band_eV": null, "below_conduction_band_eV": null}]}, "structure": {"cell": {"a": 5.246, "b": 9.035, "c": 5.181, "beta": 110.21}, "sites": [["Li", "2a", 0, 0, 0], ["Li", "4g", 0, 0.329, 0], ["Zn", "4h", 0, 0.1664, 0.5], ["Sb", "2d", 0, 0.5, 0.5], ["O", "4i", 0.263, 0, 0.7284], ["O", "8j", 0.235, 0.3425, 0.7356]], "relaxed_in": "r²SCAN", "starting_structure": "a calculated one from the Materials Project"}, "ground_state": {"method": "r²SCAN", "program": "our DFT code", "energy_above_hull_meV_per_atom": 13, "magnetic_order": "none"}, "notes_on_the_results": {"notes": ["VASP then ran HSE06 on two of the defect's structures and on the perfect cell, with the atoms held. Those are the states that were stable in r²SCAN or might become so, and the hybrid hasn't tested any other charge. The valence-band top is the perfect cell's highest level, moved by r²SCAN's step from its k-point to the true top, and the gap of 4.5 eV is HSE06's by our DFT code. These values leave out spin–orbit coupling, which hardly changes the ground state's gap.", "As the Fermi level rises through the gap, the defect's charge goes from 0 to −1. (0/−1) isn't settled: at a charge of 0, the study in r²SCAN, with self-interaction taken out, traps its hole, and the hybrid binds it less than that study does, and by under 0.6 eV if at all, on a structure from that study. It isn't known whether the defect can turn positive.", "Counting from the valence-band top, the study from r²SCAN's energies, in the same gap, has (0/−1) at 1.04 eV. That study's energy at a charge of 0 isn't plain r²SCAN's, whose self-interaction tends to spread a carrier. The trapped hole's energy is taken from its orbital, as calculated in the same structure without that carrier.", "At a charge of −1, it has 6 O at 2.13 to 2.19 Å, where Zn had 6 O at 2.11 to 2.14 Å.", "With self-interaction taken out, the study in r²SCAN traps a hole 1.04 eV from the valence-band top, at a charge of 0. Methods can differ by half an eV or more on such a carrier, even on one structure.", "These further numbers aren't settled. A state at a charge of 0 isn't counted, since a carrier is bound less than in r²SCAN with its self-interaction taken out. If it is counted, then by HSE06's own states, at 0 and −1, (0/−1) lies 0.36 eV above the valence-band top.", "No starting structure put a second hole into the first one's distortion, so a state with two may lie lower than any here, which would deepen its level or add one.", "HSE06 often makes so wide a gap too narrow, by a few tenths of an eV or, in the widest, by over 2 eV, so levels may lie further from one edge or both than is given, and one just inside the true gap may be missed."]}, "run_times": {"this_property": ["Our DFT code, r²SCAN single point (12 atoms, 100 k-points): 9 s on 4 vCPUs (AMD EPYC).", "Our DFT code, HSE06 single point with band energies (12 atoms, 40 k-points, bands at 2 k-points): 23 s on 16 vCPUs (AMD EPYC).", "Our DFT code, r²SCAN single point with band energies (12 atoms, 180 k-points, bands at 4 k-points): 12 s on 4 vCPUs (AMD EPYC).", "Our DFT code, r²SCAN DFPT Γ-point phonons, permittivity and Born charges with their ground state (12 atoms, 100 k-points, further k-points of its own for the field's response): 21 s on 16 vCPUs (AMD EPYC).", "pydefect, finite-size charge corrections, 16 runs: 2 to 4 s each on 4 vCPUs, summing to 38 s.", "Its runs, timed or not, include those on the perfect crystal, and the semilocal search for the defect's structures."]}}